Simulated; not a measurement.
{"formula": "C4H3Cl4O4Rb", "space_group": "P-1", "property": "large polarons", "method": {"name": "r²SCAN+rVV10, by Fröhlich's model and Feynman's solution of it, from the band masses, the Born charges and the vibrations at Γ, with the response to a field in r²SCAN", "program": "dft", "known_error": "In our tests on six simple semiconductors and halides, the electrons' coupling lay within 20% of the value that follows from measurements in five (listed by Devreese, arXiv:cond-mat/0004497) and was half of it in CuCl (whose measured phonon we took from memory), and holes, edges of d or f bands and compounds of Pb, Bi or Po weren't tested."}, "notes": ["Masses are in electron masses, at the polar phonons' energy from each band edge, and α is the Fröhlich coupling. The model leaves out short-range forces, which can trap a carrier whatever its α.", "Here k is in the reciprocal vectors of the cell that is given.", "The remaining notes are on the crystal's structure and ground state.", "The gap in r²SCAN+rVV10 is typically 20 to 30% too narrow, by our tests."], "caution": "The crystal's structure or ground state is in some doubt; see the notes after the results.", "structure": {"cell": {"a": 6.25, "b": 7.206, "c": 11.332, "alpha": 85.67, "beta": 74.91, "gamma": 80.8}, "sites": [["Rb", "2i", 0.2196, 0.2351, 0.4581], ["H", "2i", 0.1534, 0.067, 0.831], ["H", "2i", 0.298, 0.6796, 0.5662], ["H", "2i", 0.2875, 0.87, 0.204], ["C", "2i", 0.1897, 0.8629, 0.695], ["C", "2i", 0.1961, 0.9157, 0.8216], ["C", "2i", 0.3342, 0.7299, 0.2404], ["C", "2i", 0.3645, 0.7432, 0.3701], ["O", "2i", 0.0571, 0.9594, 0.6445], ["O", "2i", 0.2708, 0.6329, 0.4537], ["O", "2i", 0.3198, 0.7109, 0.6532], ["O", "2i", 0.4782, 0.8626, 0.3824], ["Cl", "2i", 0.025, 0.1913, 0.0757], ["Cl", "2i", 0.1203, 0.5956, 0.2351], ["Cl", "2i", 0.4532, 0.8434, 0.8602], ["Cl", "2i", 0.4037, 0.3635, 0.8564]], "relaxed_in": "r²SCAN+rVV10", "starting_structure": "a measured one from the Crystallography Open Database"}, "values": {"electron_frohlich_coupling": 6.29, "electron_polaron_binding_meV": null, "electron_polaron_mass_m_e": null, "hole_frohlich_coupling": 6.76, "hole_polaron_binding_meV": null, "hole_polaron_mass_m_e": null, "mean_longitudinal_polar_phonon_meV": 46}, "ground_state": {"method": "r²SCAN+rVV10", "program": "dft", "energy_above_hull_meV_per_atom": 183, "magnetic_order": "none"}, "notes_on_the_results": {"notes": ["ε∞ is 2.56 and ε₀ is 3.71, and 1/ε∞ − 1/ε₀, as a mean over directions, is 0.121. The longitudinal polar modes that screen most lie between 11 and 250 meV. One mean stands for them only roughly.", "Electrons, at a point near k = (0.33, 0.2, −0.13): the conductivity mass is 7.8, and α uses ⟨√m⟩² = 6.5. Summed over the polar modes, α is 6.29, and with a mean phonon of 44 meV the length √(ħ/2mω) is 3.6 Å. The polaron is bound by 316 meV, and its mass is 85. With the band's anisotropy, the coupling adds to the polaron's mass, to first order, as α = 7.30 would in a round band. By direction and band, the masses run from about 3.6 to 23 or more, so one mass stands for them only roughly. The polaron's binding and mass count as no value, since so strongly coupled a carrier may well trap itself and hop, which a large polaron's model doesn't describe.", "Holes, at the zone-boundary point k = (0, 0.5, 0.5): the conductivity mass is 9.3, and α uses ⟨√m⟩² = 7.6. Summed over the polar modes, α is 6.76, and with a mean phonon of 46 meV the length √(ħ/2mω) is 3.3 Å. The polaron is bound by 359 meV, and its mass is 130. By direction and band, the masses run from about 4.9 to 17 or more, so one mass stands for them only roughly. The polaron's binding and mass count as no value, since so strongly coupled a carrier may well trap itself and hop, which a large polaron's model doesn't describe. Many carriers would lie further from the edge than the band was followed, so the conductivity mass and the polaron's mass are rough.", "Each band within 0.12 eV of an edge is calculated out to 0.4 Å⁻¹ from it, and interpolated smoothly between the calculated directions. The conductivity mass is from the carriers' mean squared speed in those bands, by Boltzmann's weights. Their kT is set to two fifths of the phonons' energy, so that a parabolic band's current would be carried at that energy.", "For the coupling and the range of masses, a band is taken as a parabola in each direction, which understates α and the polaron's mass where it flattens further out. Where it doesn't reach the phonons' energy, the parabola is fitted where it comes nearest to that, and is rough. In the coupling, a split-off band counts by its Boltzmann factor at 300 K, or is left out if it's over 0.04 eV away and flat in some direction. A polaron's mass is the conductivity mass times the factor that Feynman's whole solution gives for the ellipsoid that best fits its band.", "The remaining notes are on the crystal's structure and ground state.", "The crystal's relaxation moved far from the starting structure.", "Its volume ends 8% smaller than in the measured structure from which it began. The calculation leaves out thermal and zero-point expansion."]}, "run_times": {"this_property": ["r²SCAN+rVV10 finite-difference Γ-point phonons with their ground state (32 atoms, 24 k-points): 5.8 min on 16 vCPUs (AMD EPYC).", "r²SCAN DFPT permittivity and Born charges with their ground state (32 atoms, 24 k-points, further k-points of its own for the field's response): 17 s on 16 vCPUs (AMD EPYC).", "r²SCAN+rVV10 single point with band energies, 2 runs (32 atoms, 24 k-points): 24 s (bands at 189 k-points) and 32 s (bands at 392 k-points) on 16 vCPUs (AMD EPYC).", "Together these used 1.9 vCPU-hours."]}}